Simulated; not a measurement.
{"layers_of": "O", "formula": "O", "series": "Only the coverage changes.", "face": "NiAl(100)", "about": "Part of a network of reactions for the thermal atomic layer deposition of NiAl on itself. The slab was cut from the crystal at rev-vdW-DF2's lattice (a = 2.881 Å), and is 8.6 Å thick, with its lowest 57% of atoms held and Al outermost. In rev-vdW-DF2 its surface energy is 26% above that of the lowest face that was tried, (110), at chemical potentials midway between those of the film's equilibria with its two neighbouring solids. In rev-vdW-DF2's tests of this slab with Cl, CO and an adatom, a finer k-mesh than the energies' moved an energy of adsorption by up to 0.02 eV (1.4%), a wider cell (where the site was the same) by 0.007 eV (0.4%), and more held layers by 0.03 eV (1.9%), where the percentages are of those energies' mean size.", "method": "Plane-wave PAW DFT in our DFT code. rev-vdW-DF2 made the structures and vibrations, from starts that learned potentials proposed, and r²SCAN+rVV10, optB88-vdW and RPBE are single points on those structures. optB88-vdW is close kin to rev-vdW-DF2, so their agreement shows little. RPBE has no dispersion, so it binds large fragments too weakly, to the slab and to each other. A star marks what is adsorbed. Energies are electronic, with no zero-point energy unless they say so. PET-MAD ran with D3 dispersion. The slab is Al48Ni36, with its lowest 48 atoms held, in a cell of 1.00 nm² by 22.5 Å, with a dipole correction. Its k-mesh is 2×2 shifted for structures and 3×3 shifted for energies, which are extrapolated from a Gaussian smearing of 0.2 eV. Each energy had a search for lower electronic states. rev-vdW-DF2's also tested for a magnet, and the other methods have spin only where it found one. Each layer is the lowest that was found with every copy whole and touching the slab, and with no atom of the slab over about 1.8 Å from its site. It has to repeat with the cell, so an order that doesn't fit is missed. Copies may not come within bonding distance, of about 1.25 single bonds, except by metal, Si or B atoms, or as bare P. Nothing here tests a layer against breaking up, or against a compound of the film.", "known_errors": ["Against 9 binding energies of H, O and small molecules on Ru, Rh and Ir, derived from measurements, the mean absolute error was 0.33 eV (29% of the mean size) in rev-vdW-DF2, 0.49 (43%) in r²SCAN+rVV10, 0.33 (29%) in optB88-vdW and 0.29 (25%) in RPBE. In rev-vdW-DF2, all of them were too strong. RPBE's error is mostly that of NH₃ and two alkanes, which it binds too weakly or not at all. In rev-vdW-DF2, 7 differences between them of over 0.2 eV (0.61 on average) were 25% off, and 100% had the right sign. So rev-vdW-DF2 missed our pass mark (0.2 eV and 25%, with differences under 50% off and 85% right in sign). Trends between faces are barely tested. No measured case had a halogen, a precursor or a large ligand, or was on Mo or a compound.", "Against the 7 densest layers seen in vacuum on Ru and Rh, the mean absolute error was 0.10 of a layer (17% of the mean size) in rev-vdW-DF2, 0.14 (23%) in r²SCAN+rVV10, 0.10 (17%) in optB88-vdW and 0.08 (14%) in RPBE. Ours end where one more molecule binds by under 30 kT, partly at assumed temperatures, and Cl's and Br's were 56% and 31% too dense in rev-vdW-DF2, though slow sticking may limit the measured ones. Against 2 measured falls of binding with coverage on Ru, the mean absolute error was 0.18 eV (41% of the mean size) in rev-vdW-DF2, 0.15 (34%) in r²SCAN+rVV10, 0.18 (40%) in optB88-vdW and 0.07 (16%) in RPBE. So rev-vdW-DF2 met our pass mark (20% in the layers, and 0.2 eV and 50% in the falls). No measured case was of a large ligand, or on Mo or a compound.", "For 42 random fragments and faces, a search twice as long from another seed differed by 0.010 eV a copy on average over 216 counts (4% of their mean change with coverage), and 0.24 at worst, where no atom of the slab had moved by over 0.8 Å. Where one had, it was 0.037 eV a copy on average over 69 counts (11% of their mean change with coverage), and 0.23 at worst.", "In 54 random cases with no spin in the narrower cells, VASP's r²SCAN+rVV10 gave the changes in a copy's mean energy with coverage within 0.011 eV of this program's on average (2.4% of their mean size), and 0.05 eV at worst."], "search": "At each count the learned potential PET-MAD began 64 to 112 relaxations, of ordered and random arrangements and of changes to the lowest. Another learned potential also ranked the lowest, with short anneals. DFT relaxed up to 4 of each count, and a lower one may exist.", "reaction": "½ O2(g) → O*", "how_to_read": "A further copy's energy is the mean for those added since the row before. Structures have z from the clean slab's highest atom. Only the last listed copy vibrates, with everything else still, and it needn't be a typical one.", "clean_face_in_rev-vdW-DF2": {"sides_Å": [[10.39, 0.0], [-3.99, 9.59]], "repeats_of_its_smallest_cell": 12, "work_function_eV": 4.22, "highest_atoms_Å": "Ni 2.40 8.79 -1.36; Ni 4.79 7.19 -1.37; Ni 7.19 5.59 -1.36; Ni -1.60 7.99 -1.37; Ni 0.80 6.39 -1.37; Ni 3.20 4.79 -1.37; Ni 5.59 3.20 -1.37; Ni 7.99 1.60 -1.36; Ni -0.80 4.00 -1.36; Ni 1.60 2.40 -1.36; Ni 3.99 0.80 -1.37; Ni 0.00 0.00 -1.37; Al 2.80 6.79 0.00; Al 5.19 5.19 0.00; Al 7.59 3.59 0.00; Al -1.20 5.99 0.00; Al 1.20 4.40 0.00; Al 3.60 2.80 0.00; Al 5.99 1.20 0.00; Al 4.39 9.19 0.00; Al -0.40 2.00 0.00; Al 2.00 0.40 0.00; Al 0.40 8.39 0.00; Al 6.79 7.59 0.00"}, "layers": [{"copies": 1, "per_nm²": 1.0, "each_further_copy_eV": {"rev-vdW-DF2": -4.24, "r²SCAN+rVV10": -4.33, "optB88-vdW": -4.4, "RPBE": -3.84, "range": "0.56 eV, 13% of their mean size (0.16 eV without RPBE)", "signs": "agree"}, "in_rev-vdW-DF2": {"copies_by_their_bonds": {"O to 2 Al": 1}, "bonds_to_the_slab_Å": {"O–Al": "1.76"}, "mean_bader_charge_e": -1.65, "work_function_eV": 4.42, "largest_move_of_a_slab_atom_Å": 0.19, "the_last_copy's_wavenumbers_cm-1": "159 535 556", "structure_Å": "O 2.80 1.60 1.30"}}, {"copies": 4, "per_nm²": 4.0, "each_further_copy_eV": {"rev-vdW-DF2": -4.1, "r²SCAN+rVV10": -4.21, "optB88-vdW": -4.26, "RPBE": -3.69, "range": "0.57 eV, 14% of their mean size (0.16 eV without RPBE)", "signs": "agree"}, "mean_of_all_copies_eV": {"rev-vdW-DF2": -4.14, "r²SCAN+rVV10": -4.24, "optB88-vdW": -4.29, "RPBE": -3.73}, "in_rev-vdW-DF2": {"copies_by_their_bonds": {"O to 2 Al": 4}, "bonds_to_the_slab_Å": {"O–Al": "1.74 to 1.75"}, "to_the_nearest_other_copy_Å": "2.99 to 3.04", "mean_bader_charge_e": -1.61, "work_function_eV": 5.12, "largest_move_of_a_slab_atom_Å": 0.28, "the_last_copy's_wavenumbers_cm-1": "174 531 575", "structure_Å": "O 1.16 9.62 1.19; O 3.64 7.96 1.19; O 6.17 6.27 1.26; O 2.62 1.72 1.26"}}, {"copies": 6, "per_nm²": 6.0, "mean_of_all_copies_eV": {"rev-vdW-DF2": -4.43, "r²SCAN+rVV10": -4.48, "optB88-vdW": -4.62, "RPBE": -3.91}, "in_rev-vdW-DF2": {"copies_by_their_bonds": {"O to 3 Al": 6}, "bonds_to_the_slab_Å": {"O–Al": "1.82 to 1.93"}, "to_the_nearest_other_copy_Å": "2.88", "mean_bader_charge_e": -1.74, "work_function_eV": 4.25, "largest_move_of_a_slab_atom_Å": 1.53, "the_last_copy's_wavenumbers_cm-1": "352 447 537", "structure_Å": "O 1.02 9.31 1.15; O 3.41 7.71 1.16; O 5.81 6.12 1.15; O 8.21 4.52 1.15; O 0.22 2.92 1.15; O 2.61 1.32 1.15"}}, {"copies": 8, "per_nm²": 8.0, "mean_of_all_copies_eV": {"rev-vdW-DF2": -4.63, "r²SCAN+rVV10": -4.72, "optB88-vdW": -4.8, "RPBE": -4.14}, "in_rev-vdW-DF2": {"copies_by_their_bonds": {"O to 3 Al": 8}, "bonds_to_the_slab_Å": {"O–Al": "1.80 to 1.93"}, "to_the_nearest_other_copy_Å": "2.88", "mean_bader_charge_e": -1.72, "work_function_eV": 4.51, "largest_move_of_a_slab_atom_Å": 1.54, "the_last_copy's_wavenumbers_cm-1": "396 451 585", "structure_Å": "O 0.54 6.56 1.01; O 7.73 1.77 1.01; O 1.96 3.89 1.18; O 5.16 8.68 1.18; O 2.14 8.96 1.01; O -1.05 4.17 1.01; O 3.56 6.28 1.18; O 10.75 1.49 1.18"}}, {"copies": 9, "per_nm²": 9.0, "mean_of_all_copies_eV": {"rev-vdW-DF2": -4.55, "r²SCAN+rVV10": -4.65, "optB88-vdW": -4.73, "RPBE": -4.06}, "in_rev-vdW-DF2": {"copies_by_their_bonds": {"O to 3 Al": 8, "O to 2 Al": 1}, "bonds_to_the_slab_Å": {"O–Al": "1.75 to 1.94"}, "to_the_nearest_other_copy_Å": "2.85 to 3.02", "mean_bader_charge_e": -1.71, "work_function_eV": 4.71, "largest_move_of_a_slab_atom_Å": 1.55, "the_last_copy_is_bonded": "O to 2 Al", "the_last_copy's_wavenumbers_cm-1": "132 349 706", "structure_Å": "O 0.48 6.64 1.03; O 7.76 1.74 0.98; O 1.88 3.94 1.19; O 5.20 8.65 1.19; O 2.18 8.95 0.98; O -1.15 4.20 1.03; O 3.52 6.27 1.17; O 0.36 1.53 1.17; O -2.53 6.89 0.95"}}, {"copies": 10, "per_nm²": 10.0, "mean_of_all_copies_eV": {"rev-vdW-DF2": -4.47, "r²SCAN+rVV10": -4.56, "optB88-vdW": -4.64, "RPBE": -3.97}, "in_rev-vdW-DF2": {"copies_by_their_bonds": {"O to 3 Al": 8, "O to 2 Al": 2}, "bonds_to_the_slab_Å": {"O–Al": "1.75 to 1.95"}, "to_the_nearest_other_copy_Å": "2.85 to 3.02", "mean_bader_charge_e": -1.69, "work_function_eV": 4.95, "largest_move_of_a_slab_atom_Å": 1.56, "the_last_copy_is_bonded": "O to 2 Al", "the_last_copy's_wavenumbers_cm-1": "217 491 570", "structure_Å": "O 4.48 7.41 0.92; O 4.20 2.39 1.19; O 5.85 4.72 1.15; O -1.37 9.59 1.18; O -2.88 7.10 1.19; O -0.23 5.34 1.08; O 2.81 5.08 1.05; O 1.17 2.67 1.00; O 10.08 0.19 0.94; O 5.48 -0.24 0.98"}}, {"copies": 12, "per_nm²": 12.1, "mean_of_all_copies_eV": {"rev-vdW-DF2": -4.48, "r²SCAN+rVV10": -4.54, "optB88-vdW": -4.67, "RPBE": -3.98}, "in_rev-vdW-DF2": {"copies_by_their_bonds": {"O to 3 Al": 12}, "bonds_to_the_slab_Å": {"O–Al": "1.81 to 2.05"}, "to_the_nearest_other_copy_Å": "2.88", "mean_bader_charge_e": -1.7, "work_function_eV": 4.74, "largest_move_of_a_slab_atom_Å": 1.57, "the_last_copy's_wavenumbers_cm-1": "297 441 561", "structure_Å": "O -3.21 8.17 1.17; O 6.80 5.01 1.00; O -1.19 3.41 1.00; O 3.61 0.22 1.00; O 2.01 8.21 0.99; O 4.41 6.61 1.00; O 1.21 1.81 0.99; O 6.38 1.78 1.18; O 3.98 3.38 1.18; O 8.78 0.18 1.18; O -0.81 6.57 1.17; O 1.59 4.98 1.18"}}], "denser_layers": "With 13 copies PET-MAD's relaxations left no such layer: one of the slab's atoms left its site (22 starts); two copies came within bonding distance (10 starts). DFT didn't try that count. So the last row is where the search ended, and a real layer may saturate before or after it.", "unevenness": "In rev-vdW-DF2 these counts lie above patches of a thinner and a denser layer: 4 (1.95 eV a cell), 6 (1.19 eV a cell), 9 (0.22 eV a cell), 10 (0.74 eV a cell). Either the copies gather into islands, or the denser layer rebuilds the face, or the cell or the search missed a lower arrangement.", "whether_the_methods_agree_on_further_copies": {"margin_eV": 0.05, "on_each_member's_sign": {"agree": 2, "disagree": 0}, "on_each_pair's_order": {"agree": 1, "disagree": 0}}, "doubts": ["Some of these results are doubtful; see the notes after them."], "notes_on_the_results": {"doubts": ["With 6, 8, 9, 10, 12 in the cell, atoms of the slab move by up to 1.6 Å, which the listed structures don't show. So those energies include a lifting of atoms or a rebuilding of the face, which wasn't searched for itself. They can lie several eV a cell above the lowest, so no further copy's energy is listed between such a row and the next."]}, "run_times": ["a search for a fragment's layers with the learned potential PET-MAD (98 atoms): 1,929 s on 16 vCPUs (Intel Xeon).", "anneals by molecular dynamics, and relaxations with a learned potential, and not DFT, 7 runs (85 to 96 atoms): 91 to 107 s each on one shared H100.", "relaxations with a learned potential, and not DFT, 7 runs (85 to 96 atoms): 1 to 3 s each on one shared H100.", "rev-vdW-DF2 relaxation of a slab in our DFT code, 22 runs (84 to 96 atoms): 37 to 188 s each on 16 vCPUs (AMD EPYC, Intel Xeon).", "rev-vdW-DF2 single point on a slab in our DFT code, with a search for lower electronic states, 9 runs (84 to 96 atoms): 33 to 588 s each on 16 vCPUs (AMD EPYC, Intel Xeon).", "r²SCAN+rVV10 single point on a slab in our DFT code, with a search for lower electronic states, 8 runs (84 to 96 atoms): 99 to 721 s each on 16 vCPUs (AMD EPYC, Intel Xeon).", "optB88-vdW single point on a slab in our DFT code, with a search for lower electronic states, 8 runs (84 to 96 atoms): 37 to 103 s each on 16 vCPUs (AMD EPYC, Intel Xeon).", "RPBE single point on a slab in our DFT code, with a search for lower electronic states, 8 runs (84 to 96 atoms): 25 to 55 s each on 16 vCPUs (AMD EPYC, Intel Xeon).", "rev-vdW-DF2 force constants of an adsorbate by finite differences in our DFT code, 7 runs (85 to 96 atoms): 61 to 128 s each on 16 vCPUs (AMD EPYC, Intel Xeon)."]}